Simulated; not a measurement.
{"formula": "Ag6CuF12", "space_group": "R-3", "property": "magnetic ground state among collinear orders", "method": {"name": "r²SCAN", "program": "dft", "known_error": "On oxides and halides that come out as metals without a U in our tests, it told rightly whether a magnet has a net moment or is an antiferromagnet in 25 of 44, and gave moments to 32 of 38 that have no magnetic order. Its competing phases and elements may have used any of our builds. Put on one zero, their energies agreed within 0.13 meV per atom in nine of ten, but about one magnetic run in fifty ended in another state."}, "notes": ["The moments are spins alone, and a site's is that within a sphere whose radius is about 0.4 of its atom's shortest bond.", "A label such as F1 counts that element's sites, in the structure's order.", "Without a U, r²SCAN can turn an insulating oxide or halide with moments into a metal.", "r²SCAN can give a metal moments that are too large, or that the real one lacks, and can choose the wrong order."], "caution": "Some of these results are doubtful; see the notes after them.", "values": {"magnetic_order": "ferrimagnetic", "kind_of_order_is_decided_in_this_method": false, "net_moment_μB_per_formula_unit": 1.0, "magnetisation_T": 0.043, "site_moments_μB": {"Ag": 0.28, "Cu": -1.07, "F1": 0.12, "F2": -0.07}, "spin_polarisation_at_fermi_level_percent": -100, "whole_band_gap_of_the_insulating_spin_eV": 0.76, "list_of_orders": [{"order": "parallel spins", "energy_meV_per_magnetic_atom": 0}, {"order": "the ground state's order (spins opposed in all of the Ag–Cu pairs at 3.65 Å, none of the Ag–Ag pairs at 3.66 Å and all of the Ag–Cu pairs at 3.94 Å)", "energy_meV_per_magnetic_atom": 1.7}, {"order": "spins opposed in 1/3 of the Ag–Cu pairs at 3.65 Å, 1/4 of the Ag–Ag pairs at 3.66 Å and 1/6 of the Ag–Cu pairs at 3.94 Å", "energy_meV_per_magnetic_atom": 7.0}]}, "structure": {"cell": {"a": 10.085, "c": 9.178}, "sites": [["Ag", "18f", 0.051, 0.2531, 0.6572], ["Cu", "3a", 0, 0, 0], ["F", "18f", 0.0188, 0.2382, 0.4072], ["F", "18f", 0.0467, 0.1759, 0.8844]], "relaxed_in": "r²SCAN", "starting_structure": "a calculated one from the Alexandria database"}, "ground_state": {"method": "r²SCAN", "program": "dft", "energy_above_hull_meV_per_atom": 9}, "notes_on_the_results": {"notes": ["By their coarse meshes of k-points, the list's energies can be several meV off.", "The polarisation is averaged over about 0.1 eV, and is negative since it favours the minority spin.", "The magnetic order is undecided, since the lowest states are too close to rank with confidence. One of them has a net moment of 5.0 μB per formula unit, and the values are for another. Spins are parallel out to 3.66 Å, and opposed in all of the Ag–Cu pairs at 3.69 Å and in none of the Ag–Ag pairs at 3.70 Å. The pairs that F bridges at over 140° are Ag–F–Cu at 3.92 Å (143°), all opposed.", "This is the lowest state found from 23 collinear starts. The list's distances and energies, per Ag or Cu atom, are from rougher runs with fewer k-points, on the structure relaxed from parallel spins. With the two compared states relaxed and with the full k-points, this state lies 2.0 meV per Ag or Cu atom below parallel spins. The list leaves out further states, from +9.1 up.", "The Cu ions lie on a symmetry axis and, by a rough count from the net moment, may have their d level partly filled. Uniform strains that split it led to no clearly lower state, but no run started from a Jahn–Teller distortion that alternates from ion to ion. So r²SCAN could have missed a gap that needs such a distortion, or an order of the orbitals or charges.", "It is a half-metal, with its gap in the majority spin."]}}